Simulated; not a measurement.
{"formula": "Li6GeBr8", "space_group": "Fm-3m", "property": "lattice thermal conductivity", "of": {"temperature_K": 300}, "method": {"name": "the phonons' Boltzmann equation with three-phonon, four-phonon and isotope scattering, and wave-like tunnelling between branches, on forces from r²SCAN", "program": "The DFT code, phono3py 4.13 and FourPhonon 1.3, with our own scripts for the force constants", "known_error": "In our tests near 300 K, some in PBEsol, crystals that were too anharmonic for this method or had imaginary modes came out at 0.3 to 4 times the measured value."}, "notes": ["The crystal is taken as perfectly ordered, and any mixing of its elements on one kind of site, as in a solid solution, would usually lower the conductivity, and greatly if their masses differ widely.", "An element's sites are numbered in the order in which the structure lists them.", "Wavevectors q are in the reciprocal axes of the conventional cell.", "The remaining notes are on the crystal's structure and ground state.", "The gap of a halide in r²SCAN is typically 25 to 35% too narrow, by our tests."], "caution": "Some of these results are doubtful; see the notes after them.", "values": {"conductivity_W_per_m_K": null}, "structure": {"cell": {"a": 11.068}, "sites": [["Li", "24d", 0, 0.25, 0.25], ["Ge", "4a", 0, 0, 0], ["Br", "8c", 0.25, 0.25, 0.25], ["Br", "24e", 0.2518, 0, 0]], "relaxed_in": "r²SCAN", "starting_structure": "a calculated one from the Alexandria database"}, "ground_state": {"method": "r²SCAN", "program": "dft", "energy_above_hull_meV_per_atom": 18, "magnetic_order": "none"}, "notes_on_the_results": {"notes": ["The conductivity isn't settled, since at 300 K the calculated widths of its phonons are on average 35.2% of their frequencies, counting none as over 100%, and we trust this perturbation theory only up to 8%. Without four-phonon scattering, whose calculated rates are unsure once they are so high, the mean width would be 18.0%. The fitted force constants give no imaginary phonon.", "The solution itself came to 0.77 W/(m K), as a mean over directions. That and the figures below may be far off, and count as no values. In our tests, crystals that were too anharmonic mostly came out at 0.4 to 0.9 times their measured conductivities, but CuI at 4 times. The force constants were fitted to the forces in 42 randomly displaced supercells, with Born charges found by perturbation theory with r²SCAN.", "The heat capacity is 1.76 MJ/(m³ K). In displacements as large as classical thermal motion's, the cubic forces are 28% of the harmonic ones. The strongest bonds set that figure, which says little of a loosely held atom. Over all the modes, most of which carry little heat, the phonons' widths are on average 35.2% of their frequencies, and would be 18.0% without four-phonon scattering. Four-phonon collisions make 20% of the scattering of those that carry the heat.", "Half of the heat is carried by phonons below 32 cm⁻¹, and nine tenths below 106, in a spectrum that reaches 346. Half is carried by free paths of over 8.7 nm, in modes that hold 0.73% of the heat capacity. Half is carried by phonons that are faster than 1.9 km/s, and half by those that live longer than 4.2 ps. These medians follow whichever modes still carry the heat, so more scattering can raise them.", "By frequency, in steps of 25 cm⁻¹ from zero, the shares of the heat are 37, 37, 9, 7, 2, 1, 0, 1, 1 and 1%, with 5% above 250. By branch, counted from the lowest at each wavevector, the first 6 carry 18, 36, 22, 1, 1 and 1%, and the other 39 together 21%.", "These are the 8 modes with the largest shares of the heat on this mesh of 729 wavevectors, each with its number of equivalent wavevectors, its frequency, speed and lifetime, and their joint share: branch 3 at q = (1/9, 1/9, 1/9), ×8, 21 cm⁻¹, 3.5 km/s, 15 ps, 9.9%; branch 1 at q = (2/9, 0, 0), ×6, 14 cm⁻¹, 2.1 km/s, 31 ps, 5.0%; branch 2 at q = (2/9, 0, 0), ×6, 14 cm⁻¹, 2.1 km/s, 31 ps, 5.0%; branch 2 at q = (2/9, 2/9, 0), ×12, 20 cm⁻¹, 2.1 km/s, 17 ps, 4.7%; branch 2 at q = (4/9, 2/9, 0), ×24, 31 cm⁻¹, 2.0 km/s, 10 ps, 4.1%; branch 2 at q = (1/3, 1/9, 1/9), ×24, 23 cm⁻¹, 1.9 km/s, 9.2 ps, 3.8%; branch 3 at q = (1/3, 1/9, 1/9), ×24, 37 cm⁻¹, 3.0 km/s, 2.6 ps, 2.7%; branch 3 at q = (2/9, 2/9, 0), ×12, 32 cm⁻¹, 3.2 km/s, 4.2 ps, 2.5%. The modes nearest Γ also stand for the longer waves that the mesh misses, so their shares, and those of the lowest frequencies, depend on the mesh. The four-phonon rates are sampled at random, so the lifetime and share of a mode that is scattered mostly that way can be far off.", "It would be 17% higher without four-phonon scattering, the same with one isotope of each element, and the same by relaxation times, which treat every collision as resisting the flow. Tunnelling between modes gives 40% of it, or 0.30 W/(m K), which is left out of the shares of the heat above. Our own correction for the longest sound waves, which phono3py's mesh samples poorly, gives 8% of the conductivity. In grains of 100 nm, whose walls scatter every phonon, it is 0.69 W/(m K), or 90% as much. That includes 0.30 W/(m K) of tunnelling, which was calculated again with the walls' scattering added to the modes' widths. Of the heat in those grains, tunnelling aside, half is carried below 37 cm⁻¹ and nine tenths below 125, and the lowest three branches carry 72%. Tunnelling isn't calculated again for the mean values without four-phonon scattering and with one isotope of each element, but is held at 0.30 W/(m K).", "By the fitted force constants, the lowest optical mode at Γ is 61 cm⁻¹, with 100% of its kinetic energy on Br (100% on Br2); and the lowest mode of the waves that double the cell, at L, is 39 cm⁻¹, moving the atoms mostly across the wavevector, with 80% of its kinetic energy on Br (65% on Br2 and 15% on Br1) and 18% on Ge. Under 40 cm⁻¹ the fit can be off by tens of cm⁻¹, and can hide a weak instability. A mode can be low because its atoms are heavy, so these shares needn't show which atom is held most loosely.", "At 300 K its phonons are strongly damped. Heat then also shifts their frequencies, which is left out, and can change the value by a third or more.", "A separate calculation of its harmonic spectrum, by frozen waves, found no imaginary mode at its own wavevectors."]}, "run_times": {"this_property": ["Drawing of randomly displaced supercells: 1 s on 4 vCPUs (AMD EPYC).", "r²SCAN single point, 26 runs: from 4 s (75 atoms, 2 k-points) to 36 s (45 atoms, 9 k-points) on 16 vCPUs, summing to 4.5 min.", "r²SCAN single point, 20 runs: from 6 s (60 atoms, 2 k-points) to 18 s (45 atoms, 4 k-points) on 4 vCPUs, summing to 3.4 min.", "r²SCAN DFPT permittivity and Born charges with their ground state (15 atoms, 3×3×3 k-mesh, further k-points of its own for the field's response): 12 s on 4 vCPUs (AMD EPYC).", "phono3py and FourPhonon, phonon Boltzmann transport with three-phonon scattering and randomly sampled four-phonon processes, after a fit of force constants to given forces (15 atoms, 729 three-phonon q-points): 2.0 min on 16 vCPUs (AMD EPYC).", "Together these used 2.0 vCPU-hours."]}}